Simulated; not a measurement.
{"formula": "SrRhBi", "space_group": "P2_1/m", "property": "optical response and colour of a metal", "method": {"name": "r²SCAN+rVV10", "program": "dft", "known_error": "In our tests on 21 metals, its reflectance near 633 nm missed the measured one by 4 percentage points in the median, but by 19 to 28 in copper, TiN and AuAl₂, and in an earlier test by 38 in VN."}, "notes": ["The spectrum is that of independent particles, without local fields or spin–orbit coupling. The free electrons' damping isn't calculated, but taken as 0.1 eV. The transitions between bands are smeared by 0.1 eV, and their lifetimes, which would smooth peaks and dips, are left out.", "A reflectance is a flat surface's at normal incidence, and the colour is that of its mirror reflection in daylight. They and ε are means over polarisations. The film is free-standing and has that mean ε, and the sunlight is AM1.5G. The sphere is far smaller than the wavelength, and a value for a range is a mean over photon energy.", "The lowest plasmon is taken as the first energy at which ε₁ rises through zero with an ε₂ under 2, or under 5 if that zero is sharp. The strongest peak of energy loss can lie far higher. Over 8 eV ε₁ often grazes zero, so the plasmon can be many eV wide, and another zero could have counted. Its energy hasn't been tested against measurement."], "caution": "Some of these results are doubtful; see the notes after them.", "structure": {"cell": {"a": 5.684, "b": 4.551, "c": 7.099, "beta": 105.95}, "sites": [["Sr", "2e", 0.2129, 0.25, 0.2262], ["Rh", "2e", 0.642, 0.25, 0.0615], ["Bi", "2e", 0.2749, 0.25, 0.7272]], "relaxed_in": "r²SCAN+rVV10", "starting_structure": "a calculated one from the Alexandria database"}, "values": {"unscreened_plasma_energy_of_free_electrons_eV": 1.8, "least_unscreened_plasma_energy_over_polarisations_eV": 0.67, "polarisation_of_plasmon_and_onset": "in the direction in which the crystal conducts best", "lowest_plasmon_eV": 10.44, "interband_onset_eV": null, "reflectance_percent": {"450 nm": 40, "550 nm": 48, "633 nm": 49, "650 nm": 49}, "permittivity_at_633_nm": {"ε1": 5.8, "ε2": 17}, "interband_ε2": {"0.5 eV": 14, "0.75 eV": 31, "1 eV": 16, "1.25 eV": 15, "1.5 eV": 13, "2 eV": 16, "3 eV": 8.0, "5 eV": 6.0}, "colour_CIELAB": {"L*": 75, "a*": -2, "b*": 8, "C*": 9}, "sunlight_absorbed_by_an_opaque_piece_percent": 53, "daylight_through_a_10_nm_film_percent": 31, "width_of_hyperbolic_range_eV": 0.0, "absorption_of_a_small_sphere_in_water_um2_per_um3": {"400 to 700 nm": 19, "700 to 1350 nm": 4.2}, "mean_interband_ε2_from_800_to_2500_nm": 19}, "ground_state": {"method": "r²SCAN+rVV10", "program": "dft", "energy_above_hull_meV_per_atom": 108, "magnetic_order": "none"}, "notes_on_the_results": {"notes": ["The free electrons' plasma energy is 1.80 eV (2.9 along b, 0.8 at 45° from a and 0.7 at 29° from c). The plasmon is given for light polarised in the direction in which the crystal conducts best. That polarisation's ε₁ first rises through zero at 0.37 eV, but with an ε₂ of 31 that is too damped to count as a plasmon. The lowest zero that is sharp, or has little loss, is the plasmon at 10.44 eV.", "Up to 8 eV, the mean ε₂ of the transitions between bands has local peaks of 32 at 0.7 eV and 16 at 2.0 eV. For light polarised in the direction in which the crystal conducts best, the ε₂ of the transitions between bands is already over 1 at 0.3 eV, the lowest energy that is looked at, so no onset is given. A clear window, in which it stays under 1 just above the plasmon, is looked for only where the plasmon lies under 5 eV.", "At 633 nm, by axis, ε is −5.3 + 15i along b, 8.9 + 15i at 10° from c and 14 + 20i nearly perpendicular to the bc plane. Depending on the polarisation, the reflectance runs from 41 to 57%, a contrast of 16 points.", "The absorption of a small sphere of it in water has no strong, clear peak between 0.5 and 5 eV, but rises to 52 μm² per μm³ by 5 eV. The sphere's plasmon needs ε₁ near −3.5 and a small ε₂.", "From 0.77 eV to 3.86 eV, ε₁ is negative for one polarisation and positive for another, and that is the widest of several such stretches. But to count as hyperbolic it has to be larger in size than ε₂ in both, and no such range is 0.05 eV wide. Within that stretch it comes nearest at 2.08 eV, where ε is −5.2 + 12i along b and 11 + 15i at 9° from a.", "Its free electrons move almost only along one direction. Such a metal often opens a gap by a Peierls distortion, which needs a larger cell or less symmetry than the relaxation allows.", "The remaining notes are on the crystal's structure and ground state.", "Another structure of this formula, one from Alexandria in space group P2_1/c, lies 46 meV per atom below the crystal."]}, "run_times": {"this_property": ["r²SCAN+rVV10 single point with independent-particle optics (6 atoms, 336 k-points, 168-point k-mesh for the optics, 112 bands, k·p interpolation between the k-points): 1.9 min on 4 vCPUs (Intel Xeon)."]}}